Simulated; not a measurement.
{"formula": "CsAg2GaF6", "space_group": "R-3", "property": "refractive index and optical absorption", "method": {"name": "r²SCAN by independent particles, moved to HSE06's gap, without excitons, local fields, phonons or spin–orbit coupling", "program": "dft", "known_error": "In our tests on 54 crystals with direct gaps over 1.2 eV, it missed the refractive index measured below the gap by 3% on average, while Abbe numbers were about a quarter too high, and absorption near the edge was often only half the measured."}, "notes": ["The onsets rest on HSE06's gap, which is too narrow in such halides, and leave out excitons, which lower a real edge and so take back part of that error. In our tests on five, that gap lay from 1.5 eV under the measured edge of absorption to 0.3 above it.", "The remaining notes are on the crystal's structure and ground state.", "r²SCAN puts Cu's and Ag's filled d levels too high, so such a compound's gap is typically 1 to 2 eV too narrow, and can close."], "caution": "Some of these results are doubtful; see the notes after them.", "values": {"refractive_index_at_long_wavelengths": 1.55, "electronic_permittivity": 2.41, "refractive_index_at_589_nm": 1.56, "refractive_index_at_589_nm_by_polarisation": {"across c": 1.57, "along c": 1.56}, "birefringence_at_long_wavelengths": 0.01, "birefringence_at_589_nm": 0.011, "abbe_number": 62, "onset_of_direct_absorption_at_1_per_μm_eV": 4.85, "onset_above_band_gap_eV": 0.55, "onset_of_direct_absorption_at_10_per_μm_eV": 7.34, "direct_absorption_at_589_nm_per_μm": 0, "efficiency_of_an_ideal_solar_cell_0.5_μm_thick_by_direct_absorption_percent": 0.0}, "structure": {"cell": {"a": 6.321, "c": 14.742}, "sites": [["Cs", "3a", 0, 0, 0], ["Ag", "6c", 0, 0, 0.2798], ["Ga", "3b", 0, 0, 0.5], ["F", "18f", 0.0464, 0.2632, 0.4244]], "relaxed_in": "r²SCAN", "starting_structure": "a calculated one from the Alexandria database"}, "ground_state": {"method": "r²SCAN", "program": "dft", "energy_above_hull_meV_per_atom": 47, "magnetic_order": "none"}, "notes_on_the_results": {"notes": ["Every transition is moved up by 1.48 eV, which makes the least direct gap 4.30 eV, as in HSE06. That is also its band gap.", "The transition across r²SCAN's least direct gap, at Γ, is forbidden or nearly so: its Kane energy 2|p|²/m is under 0.01 eV. The first transition at that point whose mean Kane energy is 1 eV or more lies 2.63 eV higher.", "Direct absorption that is under 1 per μm, but can still matter in a thick piece, begins at the least direct gap of 4.30 eV.", "Some polarisation reaches 1 per μm at 4.66 eV, and at 5.17 eV all of them do, a spread of 0.51 eV. By axis, it is first reached at 4.66 eV across c and 5.17 eV along c.", "Up to 11 eV, the mean ε₂, smoothed by 0.1 eV, has a peak of 1.9 at 9.8 eV.", "Spin–orbit coupling, which is left out, narrows the least direct gap by 0.11 eV, and may move the onsets by as much."]}, "run_times": {"this_property": ["HSE06 single point with band energies (10 atoms, 4×4×4 k-mesh, bands at 1 k-point): 15 s on 16 vCPUs (Intel Xeon).", "r²SCAN single point with independent-particle optics (10 atoms, 98 k-points, 86 bands, k·p interpolation between the k-points): 35 s on 4 vCPUs (Intel Xeon).", "r²SCAN single point with independent-particle optics (10 atoms, 98 k-points, 1 k-point for the optics, 18 empty bands): 11 s on 4 vCPUs (Intel Xeon).", "Together these used 7.1 vCPU-minutes."]}}